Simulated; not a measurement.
{"formula": "Sn2OF2", "space_group": "C2/m", "property": "electronic permittivity and Born charges", "method": {"name": "HSE06 perturbation theory, with the ions held, on the structure from r²SCAN+rVV10", "program": "dft", "known_error": "In our tests of HSE06 on 19 crystals without moments, the electronic permittivity was typically 2% from the measured one, and at worst 35% too low."}, "notes": ["Those differ slightly, which adds to the error of any difference between the runs, and can by itself fail a check.", "The indices and the reflectance, at normal incidence, hold well below the gap and above the vibrations, and the polarisability is by Clausius and Mossotti's relation. A single permittivity is a mean over directions, and the single index and the reflectance follow from the mean electronic permittivity. The principal indices are listed lowest first, and the birefringence is their spread.", "Tensors have x along a and y in the plane of a and b, and a Born tensor is that of the atom at its site's listed position, with a row for each direction of the field. An element's sites are numbered in the structure's order.", "The structure's stability wasn't tested in HSE06.", "The values leave out spin–orbit coupling.", "The remaining notes are on the crystal's structure and ground state.", "The gap in r²SCAN+rVV10 is typically 20 to 30% too narrow, by our tests."], "caution": "Some of these results are doubtful; see the notes after them.", "structure": {"cell": {"a": 9.216, "b": 7.872, "c": 5.013, "beta": 97.35}, "sites": [["Sn", "4g", 0, 0.2083, 0], ["Sn", "4i", 0.288, 0, 0.4861], ["O", "4i", 0.1071, 0, 0.1987], ["F", "8j", 0.1768, 0.1816, 0.7046]], "relaxed_in": "r²SCAN+rVV10", "starting_structure": "a measured one from the Crystallography Open Database"}, "values": {"electronic_permittivity": 4.36, "refractive_index": 2.09, "principal_refractive_indices": [2.004, 2.074, 2.182], "birefringence": 0.178, "reflectance_below_the_gap": 0.124, "electronic_polarisability_Å3_per_formula_unit": 11.4, "electronic_permittivity_tensor": [[4.2, 0, 0.32], [0, 4.3, 0], [0.32, 0, 4.58]], "born_charges_e": [{"site": "Sn1", "mean": 2.86, "tensor": [[2.93, 0, -0.49], [0, 3.17, 0], [-0.63, 0, 2.48]]}, {"site": "Sn2", "mean": 3.06, "tensor": [[3.29, 0, 0.26], [0, 3.06, 0], [0.58, 0, 2.84]]}, {"site": "O", "mean": -2.49, "tensor": [[-2.39, 0, -1.51], [0, -2.72, 0], [-1.91, 0, -2.36]]}, {"site": "F", "mean": -1.72, "tensor": [[-1.92, 0.61, 0.87], [0.64, -1.75, -0.39], [0.98, -0.4, -1.48]]}]}, "ground_state": {"method": "r²SCAN+rVV10", "program": "dft", "energy_above_hull_meV_per_atom": 12, "magnetic_order": "none"}, "notes_on_the_results": {"notes": ["The field's k-mesh was a little too coarse. So HSE06's response is corrected by two thirds of the change that r²SCAN shows from that mesh to a converged one, since HSE06's electronic permittivity changed by about that share in our tests. Uncorrected, the mean electronic permittivity is 4.30.", "The remaining notes are on the crystal's structure and ground state.", "Learned potentials relaxed some other structures of this formula and put them higher, and DFT didn't calculate them, so one may still be lower."]}, "run_times": {"this_property": ["HSE06 single point (10 atoms, 30 k-points): 11 s on 16 vCPUs (AMD EPYC).", "HSE06 DFPT permittivity and Born charges with their ground state (10 atoms, 30 k-points): 10 min on 16 vCPUs (AMD EPYC).", "r²SCAN DFPT permittivity and Born charges with their ground state (10 atoms, 30 k-points): 28 s on 16 vCPUs (AMD EPYC).", "r²SCAN DFPT permittivity and Born charges with their ground state (10 atoms, 90 k-points, further k-points of its own for the field's response): 19 s on 16 vCPUs (AMD EPYC).", "Together these used 2.9 vCPU-hours."]}}